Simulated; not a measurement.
{"formula": "LaCr2Al20", "space_group": "Fd-3m", "property": "phonon spectrum", "method": {"name": "harmonic phonons by finite displacements in r²SCAN", "program": "The DFT code for the forces and phonopy 4.13 for the interpolation, with our own scripts for the force constants and sums", "known_error": "In our tests on crystals that r²SCAN makes magnetic metals, the highest optical frequency at Γ, without any longitudinal shift, was typically 4% from the measured one and at worst 19% (12 crystals), but it gave a stable ferromagnet (hcp Co) a large imaginary mode in two programs."}, "notes": ["The force constants are from frozen waves at 3 distinct wavevectors, on a superlattice that is at least 20 Å across.", "The electrons are smeared by 0.15 eV, which weakens any anomaly that comes from the Fermi surface.", "The sums over the modes are given whether or not the crystal survives to each temperature, and leave out anharmonicity, thermal expansion, the electrons' part and the spins' part.", "The k-points can move a metal's low modes far: in our tests a denser mesh raised one by half in one metal, and made a large imaginary one real in another.", "An instability that the Fermi surface causes between the calculated wavevectors could be missed, as could a weak one to a uniform strain.", "The Debye temperature is that of a Debye spectrum with the same mean frequency, and can lie far from the usual one, which rests on the sound waves.", "The dispersion's lines are in the reciprocal axes of the conventional cell, and run from Γ up to the wave that doubles the primitive cell. A point with * is interpolated, which is least sure for the lowest branches, and can make a real mode imaginary. Only the lowest and the highest modes are listed, and … stands for the rest.", "The remaining notes are on the crystal's structure and ground state.", "r²SCAN puts the magnetic metals Cr, Fe and Co too low in energy beside many of their compounds, so one that has been made can seem unstable, most of all where that element is among its competing phases.", "r²SCAN can give a metal moments that are too large, or that the real one lacks, and can choose the wrong order."], "values": {"has_imaginary_modes": false, "highest_frequency_cm-1": 413, "optical_frequencies_at_gamma_cm-1": [88, 88, 88, 88, 88, 94, 97, 97, 97, 106, 106, 106, 115, 115, 115, 118, 118, 118, 122, 122, 122, 160, 160, 163, 163, 163, 165, 165, 171, 171, 171, 176, 176, 176, 179, 179, 179, 182, 182, 182, 190, 190, 199, 200, 200, 200, 201, 201, 201, 205, 205, 205, 211, 211, 213, 213, 213, 219, 219, 222, 222, 222, 227, 227, 227, 239, 239, 239, 241, 241, 241, 248, 255, 255, 255, 256, 256, 256, 257, 257, 257, 260, 260, 260, 263, 264, 264, 264, 271, 274, 281, 281, 284, 284, 284, 285, 285, 285, 292, 292, 292, 303, 303, 303, 304, 304, 304, 314, 314, 314, 315, 315, 315, 325, 325, 327, 327, 327, 350, 350, 350, 352, 352, 352, 370, 370, 370, 376, 377, 397, 397, 397, 413, 413, 413], "frequencies_at_zone_boundary_cm-1": {"L": [69, 69, 74, 74, 92, 92, 93, 97, 97, 97, 101, 101, 101, 104, 106, 115, 118, 120, 120, 120, 120, 134, 134, 135, 135, 135, 159, 159, 164, 165, 165, 165, 170, 173, 173, 173, 174, 174, 179, 183, 186, 186, 187, 187, 192, 192, 192, 197, 197, 200, 200, 203, 205, 207, 210, 210, 211, 211, 213, 213, 214, 214, 220, 220, 221, 228, 228, 228, 228, 233, 242, 246, 246, 246, 250, 252, 255, 255, 257, 257, 259, 259, 259, 260, 261, 261, 264, 267, 268, 268, 269, 269, 271, 271, 273, 275, 277, 277, 282, 284, 284, 292, 293, 293, 293, 293, 306, 306, 308, 310, 310, 313, 314, 320, 321, 321, 332, 332, 338, 338, 342, 342, 350, 357, 362, 364, 365, 365, 367, 369, 369, 370, 394, 394, 402, 405, 410, 410], "X": [80, 80, 88, 88, 88, 88, 92, 92, 93, 93, 104, 104, 105, 105, 108, 108, 108, 108, 123, 123, 129, 129, 140, 140, 145, 145, 146, 146, 159, 159, 164, 164, 171, 171, 173, 173, 177, 177, 184, 184, 185, 185, 186, 186, 192, 192, 197, 197, 198, 198, 200, 200, 201, 201, 203, 203, 216, 216, 218, 218, 223, 223, 226, 226, 227, 227, 229, 229, 235, 235, 236, 236, 242, 242, 242, 242, 244, 244, 250, 250, 250, 250, 255, 255, 259, 259, 262, 262, 264, 264, 274, 274, 276, 276, 281, 281, 282, 282, 290, 290, 293, 293, 294, 294, 296, 296, 300, 300, 303, 303, 312, 312, 316, 316, 317, 317, 339, 339, 346, 346, 346, 346, 351, 351, 362, 362, 363, 363, 364, 364, 372, 372, 395, 395, 402, 402, 408, 408]}, "dispersion_cm-1": {"(ζ, 0, 0)": {"ζ = 0": [0, 0, 0, 88, 88, 88, 88, 88, 94, 97, 97, 97, 106, 106, 106, 115, 115, 115, 118, 118, 118, 122, 122, 122, 160, 160, 163, 163, 163, 165, 165, 171, 171, 171, 176, 176, 176, 179, 179, 179, "…", 369, 369, 369, 376, 377, 397, 397, 397, 413, 413, 413], "ζ = 1/2*": [48, 48, 75, 88, 88, 89, 91, 91, 96, 96, 99, 99, 106, 106, 110, 110, 111, 111, 114, 116, 123, 123, 126, 126, "…", 372, 396, 396, 398, 410, 411, 411], "ζ = 1": [80, 80, 87, 87, 88, 88, 92, 92, 93, 93, 104, 104, 105, 105, 108, 108, 108, 108, 123, 123, 129, 129, 140, 140, 145, 145, 146, 146, 159, 159, "…", 364, 364, 372, 372, 395, 395, 403, 403, 408, 408]}, "(ζ, ζ, 0)": {"ζ = 0": [0, 0, 0, 88, 88, 88, 88, 88, 94, 97, 97, 97, 106, 106, 106, 115, 115, 115, 118, 118, 118, 122, 122, 122, 160, 160, 163, 163, 163, 165, 165, 171, 171, 171, 176, 176, 176, 179, 179, 179, "…", 369, 369, 369, 376, 377, 397, 397, 397, 413, 413, 413], "ζ = 1/2*": [61, 67, 85, 87, 89, 91, 93, 93, 95, 96, 100, 101, 103, 106, 108, 110, "…", 396, 399, 407, 409, 410], "ζ = 1": [80, 80, 87, 87, 88, 88, 92, 92, 93, 93, 104, 104, 105, 105, 108, 108, 108, 108, 123, 123, 129, 129, 140, 140, 145, 145, 146, 146, 159, 159, "…", 364, 364, 372, 372, 395, 395, 403, 403, 408, 408]}, "(ζ, ζ, ζ)": {"ζ = 0": [0, 0, 0, 88, 88, 88, 88, 88, 94, 97, 97, 97, 106, 106, 106, 115, 115, 115, 118, 118, 118, 122, 122, 122, 160, 160, 163, 163, 163, 165, 165, 171, 171, 171, 176, 176, 176, 179, 179, 179, "…", 369, 369, 369, 376, 377, 397, 397, 397, 413, 413, 413], "ζ = 1/4*": [40, 40, 69, 86, 86, 90, 90, 90, 97, 97, 98, 98, 105, 105, 107, 111, 114, 114, 120, 121, 121, 121, 121, 125, "…", 373, 396, 396, 398, 410, 412, 412], "ζ = 1/2": [69, 69, 74, 74, 92, 92, 93, 97, 97, 97, 101, 101, 101, 104, 107, 115, 117, 120, 120, 120, 120, 134, 134, 135, 135, "…", 370, 394, 394, 402, 405, 410, 410]}}, "density_of_states": {"bin_width_cm-1": 25, "percent_of_modes": [0, 0, 1, 7, 8, 2, 7, 11, 11, 9, 12, 9, 7, 5, 7, 2, 3]}, "mean_frequency_cm-1": 233, "mean_frequency_by_element_cm-1": {"La": 122, "Cr": 230, "Al": 239}, "debye_temperature_of_the_mean_frequency_K": 447, "widest_gap_cm-1": 17, "branch_groups": [{"branches": 132, "range_cm-1": [0, 377], "kinetic_energy_percent": {"Al": 87}}, {"branches": 6, "range_cm-1": [394, 413], "kinetic_energy_percent": {"Al": 88, "Cr": 12}}], "zero_point_energy_meV_per_atom": 43.4, "vibrational_free_energy_meV_per_atom": {"50 K": 43, "100 K": 41, "200 K": 29, "298 K": 7, "600 K": -101, "1000 K": -302}, "vibrational_entropy_J_per_K_mol_atoms": {"50 K": 1.3, "100 K": 6.2, "200 K": 17.1, "298 K": 25.5, "600 K": 41.9, "1000 K": 54.4}, "isochoric_heat_capacity_J_per_K_mol_atoms": {"50 K": 3.5, "100 K": 11.3, "200 K": 19.5, "298 K": 22.2, "600 K": 24.2, "1000 K": 24.7}, "isochoric_specific_heat_at_298_K_J_per_g_K": 0.653, "mean_on_site_force_constant_N_per_m": {"La": 139, "Cr": 178, "Al": 103}, "rms_displacement_along_one_axis_at_298_K_Å": {"La": 0.07, "Cr": 0.067, "Al": 0.095}, "rms_displacement_along_one_axis_at_0_K_Å": {"La": 0.033, "Cr": 0.04, "Al": 0.056}}, "structure": {"origin_choice": 2, "cell": {"a": 14.443}, "sites": [["La", "8a", 0.125, 0.125, 0.125], ["Cr", "16d", 0.5, 0.5, 0.5], ["Al", "16c", 0, 0, 0], ["Al", "48f", 0.4894, 0.125, 0.125], ["Al", "96g", 0.0579, 0.0579, 0.3277]], "relaxed_in": "r²SCAN", "starting_structure": "a measured one from the Crystallography Open Database"}, "ground_state": {"method": "r²SCAN", "program": "dft", "energy_above_hull_meV_per_atom": 4, "magnetic_order": "ferromagnetic"}, "notes_on_the_results": {"notes": ["The zone's boundary is listed only where a wave doubles the cell. The softest mode there has 83% of its kinetic energy on Al and 13% on Cr, and moves the atoms mostly across the wavevector. Al moves furthest.", "The forces are those of its calculated ferromagnetic order at 0 K."]}, "run_times": {"this_property": ["r²SCAN single point, 37 runs (spin-polarised): from 30 s (46 atoms, 128 k-points) to 7.6 min (92 atoms, 64 k-points) on 16 vCPUs (AMD EPYC), summing to 3.2 h.", "phonopy, phonon spectrum and thermal properties from given force constants (46 atoms): 3 s on 4 vCPUs (AMD EPYC).", "phonopy, phonon density of states from given force constants (46 atoms): 3 s on 4 vCPUs (AMD EPYC).", "phonopy, phonon dispersion from given force constants (46 atoms): 2 s on 4 vCPUs (AMD EPYC).", "Together these used 51 vCPU-hours."]}}